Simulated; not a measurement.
{"formula": "W2SeS3", "space_group": "P-6m2", "property": "point defect", "of": {"defect": "S vacancy", "site": ["S", "2g", 0, 0, 0.307]}, "method": {"name": "DD-RSH-CAM supercell at one k-point, with the atoms held where r²SCAN+rVV10 left them after a search in PBEsol, and corrected for its size", "program": "VASP 6.6.1, with our DFT code for the band gap and the permittivities, and pydefect 0.10.1 for the correction", "known_error": "Seven anion vacancies' levels were 0.2 eV from measured ones on average."}, "notes": ["The remaining notes are on the crystal's structure and ground state.", "With spin–orbit coupling a gap in r²SCAN+rVV10 is usually too narrow, so it needn't be nearer the real one than the gap without."], "caution": "Some of these results are doubtful; see the notes after them.", "values": {"stable_charges": null, "transition_levels": null}, "structure": {"cell": {"a": 3.2, "c": 25.322}, "sites": [["W", "1a", 0, 0, 0], ["W", "1b", 0, 0, 0.5], ["W", "2h", "1/3", "2/3", 0.2457], ["Se", "2h", "1/3", "2/3", 0.4328], ["S", "2g", 0, 0, 0.1844], ["S", "2g", 0, 0, 0.307], ["S", "2h", "1/3", "2/3", 0.0613]], "relaxed_in": "r²SCAN+rVV10", "starting_structure": "a calculated one from the Alexandria database"}, "ground_state": {"method": "r²SCAN+rVV10", "program": "our DFT code", "energy_above_hull_meV_per_atom": 10, "magnetic_order": "none"}, "notes_on_the_results": {"notes": ["Charges from +2 to −2 were calculated, in a supercell of 108 atoms whose images lie 9.6 Å apart. There, at one mean-value k-point, away from Γ, VASP relaxed eleven defect structures with PBEsol, and then, with r²SCAN+rVV10, the best at each charge that the defect held. A relaxation stops, often at its first step in the second functional, once it is predicted to gain under 4 meV more in the first or 8 meV in the second, and that gain is counted. One that runs out of steps may have up to 50 meV left. The size correction (after Kumagai and Oba) uses a static permittivity taken as 5.7 to 13.7 by axis. In our DFT code's perturbation theory with r²SCAN a polar vibration is too near zero in frequency to fix the permittivity, and that vibration is taken as real and very soft. Of three sites it is on the one that is lowest at a charge of +2, by 0.01 and 0.01 eV in PBEsol. Its other charges were started only there, and on another site its levels may differ.", "VASP then ran DD-RSH-CAM on three of the defect's structures and on the perfect cell, with the atoms held. Those are the states that were stable in r²SCAN or might become so, and the hybrid hasn't tested any other charge. The valence-band top is the perfect cell's highest level, moved by r²SCAN's step from its k-point to the true top, and the gap of 1.5 eV is DD-RSH-CAM's by our DFT code. These values leave out spin–orbit coupling, which narrows the ground state's gap by 0.18 eV. DD-RSH-CAM's share of exact exchange falls from 100% at short range to 9% at long range, which is the inverse of the crystal's electronic permittivity, and is half way between at 0.4 Å. Where a band edge is made of d levels whose shell isn't full, DD-RSH-CAM's gap can be far too wide: by 1 to 3 eV in the monoxides from MnO to NiO (Liu et al., 2020, J. Phys.: Condens. Matter 32, 015502). In our tests it is 0.7 eV too wide in TiO₂, whose shell is empty, and in LiCoO₂, whose cobalt has no moment, it is 6.5 eV where HSE06 gives 4.2.", "Its levels in DD-RSH-CAM aren't settled, since not every run finished soundly.", "Counting from the valence-band top, the study from r²SCAN+rVV10's energies, in HSE06's gap of 1.4 eV, has (0/−1) at 1.07 eV; (−1/−2) at 1.24 eV. That puts (0/−1) 0.35 eV and (−1/−2) 0.19 eV below HSE06's conduction-band bottom.", "These further numbers aren't settled. By DD-RSH-CAM's own states, at 0 and −1, (0/−1) lies 0.27 eV below the conduction-band bottom.", "The remaining notes are on the crystal's structure and ground state.", "The crystal's relaxation began in space group P3m1 with 12 atoms in the primitive cell, and ended within 0.03 Å of the higher symmetry of space group P-6m2.", "At its size, the gap in r²SCAN+rVV10 is typically 20 to 40% too narrow, by our tests, and can be under half the real one."]}, "run_times": {"this_property": ["Our DFT code, r²SCAN DFPT permittivity and Born charges with their ground state (12 atoms, 200 k-points, further k-points of its own for the field's response): 34 s on 16 vCPUs (AMD EPYC).", "Our DFT code, RPA@r²SCAN dielectric matrix at one q-point with its ground state (12 atoms, 9 k-points, 937 empty bands, 150 eV screening cutoff): 34 s on 16 vCPUs (AMD EPYC).", "Our DFT code, DD-RSH-CAM single point (12 atoms, 162 k-points): 1.9 min on 16 vCPUs (AMD EPYC).", "Our DFT code, DD-RSH-CAM's screened stand-in single point with band energies (12 atoms, 162 k-points, bands at 1 k-point): 2.5 min on 16 vCPUs (AMD EPYC).", "Our DFT code, r²SCAN single point, 2 runs (12 atoms): 8 s (49 k-points) and 22 s (288 k-points) on 4 vCPUs (AMD EPYC).", "Our DFT code, r²SCAN single point with band energies, 3 runs (12 atoms): from 9 s (49 k-points, bands at 6 k-points) to 18 s (49 k-points, bands at 53 k-points) on 4 vCPUs (AMD EPYC), summing to 43 s.", "Our DFT code, HSE06 single point with band energies (12 atoms, 162 k-points, bands at 1 k-point): 2.2 min on 16 vCPUs (AMD EPYC).", "Our DFT code, r²SCAN DFPT Γ-point phonons, permittivity and Born charges with their ground state (12 atoms, 200 k-points, further k-points of its own for the field's response): 80 s on 16 vCPUs (AMD EPYC).", "pydefect, finite-size charge corrections, 12 runs: 2 to 4 s each on 4 vCPUs, summing to 38 s.", "Its runs, timed or not, include those on the perfect crystal, and the semilocal search for the defect's structures."]}}